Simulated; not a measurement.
{"formula": "C14H14N2S3", "space_group": "P-1", "property": "spin–orbit splittings at the band edges", "method": {"name": "r²SCAN with spin–orbit coupling", "program": "dft", "known_error": "In our tests on 11 semiconductors with no atom heavier than tellurium, r²SCAN's split-off energies were typically 5% under the measured ones (in Carrier and Wei, arXiv:cond-mat/0403409), while its gaps are usually too narrow, and its spin splittings have had only one test against measurement (Sakano et al., arXiv:1205.3005)."}, "notes": ["The bands, and so the gap, were made self-consistent with spin–orbit coupling, with no atom moved.", "The crystal has an inversion, which with time reversal keeps every level twofold, so no band's spins are split.", "Coordinates of k are in the reciprocal axes of the conventional cell.", "The remaining notes are on the crystal's structure and ground state.", "In a crystal of molecules, the gap in r²SCAN+rVV10 was typically 35 to 45% narrower than by G₀W₀ in our tests."], "structure": {"cell": {"a": 7.749, "b": 9.475, "c": 10.587, "alpha": 65.81, "beta": 77.78, "gamma": 79.19}, "sites": [["C", "2i", 0.0408, 0.2261, 0.4607], ["C", "2i", 0.047, 0.8138, 0.6197], ["C", "2i", 0.0274, 0.3024, 0.9925], ["C", "2i", 0.0535, 0.6782, 0.4709], ["C", "2i", 0.0937, 0.1437, 0.0504], ["C", "2i", 0.1048, 0.3752, 0.8567], ["C", "2i", 0.2238, 0.7574, 0.6339], ["C", "2i", 0.2212, 0.0965, 0.9587], ["C", "2i", 0.231, 0.623, 0.4835], ["C", "2i", 0.2325, 0.1688, 0.4786], ["C", "2i", 0.2863, 0.8257, 0.1341], ["C", "2i", 0.3116, 0.9412, 0.9863], ["C", "2i", 0.3168, 0.6618, 0.5656], ["C", "2i", 0.4073, 0.2604, 0.2068], ["H", "2i", 0.0127, 0.3546, 0.5919], ["H", "2i", 0.0259, 0.1119, 0.3273], ["H", "2i", 0.0742, 0.6387, 0.9529], ["H", "2i", 0.0471, 0.0639, 0.1545], ["H", "2i", 0.0782, 0.4949, 0.787], ["H", "2i", 0.1611, 0.7758, 0.1586], ["H", "2i", 0.2435, 0.0713, 0.5794], ["H", "2i", 0.2826, 0.8822, 0.2061], ["H", "2i", 0.2888, 0.7875, 0.6992], ["H", "2i", 0.2992, 0.2609, 0.4778], ["H", "2i", 0.3007, 0.5493, 0.4284], ["H", "2i", 0.3937, 0.7308, 0.1544], ["H", "2i", 0.4538, 0.6164, 0.5789], ["H", "2i", 0.4514, 0.6723, 0.9891], ["N", "2i", 0.4063, 0.9145, 0.88], ["N", "2i", 0.4849, 0.7677, 0.9004], ["S", "2i", 0.2579, 0.2506, 0.7991], ["S", "2i", 0.3276, 0.4411, 0.1931], ["S", "2i", 0.3663, 0.09, 0.3555]], "relaxed_in": "r²SCAN+rVV10", "starting_structure": "a measured one from the Crystallography Open Database"}, "values": {"r²SCAN_gap_without_the_coupling_eV": 2.21, "r²SCAN_gap_with_the_coupling_eV": 2.2, "valence_top_at": "Γ", "conduction_bottom_at": "zone-boundary point k = (0.5, 0.5, 0)", "valence_spin_splitting_meV": 0, "valence_spin_splitting_coefficient_α_eV_Å": 0, "conduction_spin_splitting_meV": 0, "conduction_spin_splitting_coefficient_α_eV_Å": 0}, "ground_state": {"method": "r²SCAN+rVV10", "program": "dft", "energy_above_hull_meV_per_atom": 211, "magnetic_order": "none"}, "notes_on_the_results": {"notes": ["Without the coupling, neither edge is a threefold level that lies clear of the other bands, so no split-off energy is given.", "The remaining notes are on the crystal's structure and ground state.", "Its volume ends 7% smaller than in the measured structure from which it began. The calculation leaves out thermal and zero-point expansion."]}, "run_times": {"this_property": ["r²SCAN single point, 2 runs (66 atoms): 22 s (18 k-points) and 30 s (60 k-points) on 16 vCPUs (Intel Xeon).", "r²SCAN single point with band energies, 4 runs (66 atoms, 18 k-points): from 12 s (bands at 60 k-points) to 39 s (bands at 65 k-points) on 16 vCPUs, summing to 84 s.", "r²SCAN+SOC single point with band energies (66 atoms, 18 k-points, with a search for the band edges over many further k-points): 35 s on 16 vCPUs (Intel Xeon).", "Together these used 46 vCPU-minutes."]}}